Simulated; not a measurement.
{"formula": "Ba2MnO3", "space_group": "C2/c", "property": "dielectric response", "method": {"name": "r²SCAN+U (U = 1.7 eV on Mn) finite displacements for the vibrations and the Born charges, by forces and Berry phases, and HSE06 perturbation theory for the electronic permittivity, at 0 K, in its magnetic order and averaged over that order's domains", "program": "dft", "known_error": "In our tests of this method on magnetic insulators in which HSE06 gave a value, most of them with a U, the electronic permittivity was typically 5% from the measured one (12 crystals, whose mean errors reached 10%), and the static one typically 7% (15, many measured at room temperature, whose mean errors reached 21%)."}, "notes": ["The indices and the reflectance, at normal incidence, hold well below the gap and above the vibrations, and the polarisability is by Clausius and Mossotti's relation. A single permittivity is a mean over directions, and the single index and the reflectance follow from the mean electronic permittivity. The principal indices are listed lowest first, and the birefringence is their spread.", "Tensors have x along a and y in the plane of a and b, and a Born tensor is that of the atom at its site's listed position, with a row for each direction of the field. An element's sites are numbered in the structure's order.", "The listed frequencies are harmonic, at Γ and transverse, with each degenerate set given once. Stability away from Γ wasn't calculated.", "The remaining notes are on the crystal's structure and ground state.", "A measured crystal that otherwise matches it is reported with a distortion to a lower symmetry, which the calculated one lacks.", "In our tests on oxides of divalent Mn or Ni, the gap in r²SCAN with a U was mostly too narrow, by up to 1.8 eV.", "r²SCAN+U can choose the wrong magnetic order, or give one to a crystal that really has none."], "caution": "Some of these results are doubtful; see the notes after them.", "structure": {"cell": {"a": 5.825, "b": 11.6, "c": 12.696, "beta": 93.76}, "sites": [["Ba", "8f", 0.2292, 0.2056, 0.3498], ["Ba", "8f", 0.2353, 0.1052, 0.9262], ["Mn", "8f", 0.2156, 0.4967, 0.8323], ["O", "4e", 0, 0.005, 0.25], ["O", "4e", 0, 0.3929, 0.25], ["O", "8f", 0.1842, 0.3268, 0.8683], ["O", "8f", 0.2276, 0.0979, 0.5357]], "relaxed_in": "r²SCAN+U (U = 1.7 eV on Mn)", "starting_structure": "a measured one from the Crystallography Open Database"}, "values": {"static_permittivity": 18.1, "electronic_permittivity": 4.01, "ionic_permittivity": 14.1, "refractive_index": 2.0, "principal_refractive_indices": [1.991, 2.008, 2.01], "birefringence": 0.019, "reflectance_below_the_gap": 0.112, "electronic_polarisability_Å3_per_formula_unit": 12.8, "static_permittivity_tensor": [[20.1, 0, 1.0], [0, 16.1, 0], [1.0, 0, 18.2]], "electronic_permittivity_tensor": [[3.97, 0, -0.01], [0, 4.03, 0], [-0.01, 0, 4.04]], "born_charges_e": [{"site": "Ba1", "mean": 2.74, "tensor": [[2.6, -0.1, 0.1], [-0.11, 2.84, 0.04], [0.12, 0.05, 2.78]]}, {"site": "Ba2", "mean": 2.72, "tensor": [[2.58, 0.08, -0.07], [0.06, 2.66, -0.15], [-0.07, -0.14, 2.92]]}, {"site": "Mn", "mean": 1.7, "tensor": [[1.47, -0.3, -0.08], [-0.25, 1.96, -0.05], [-0.04, -0.02, 1.65]]}, {"site": "O1", "mean": -2.33, "tensor": [[-2.91, 0, 0.52], [0, -1.8, 0], [0.38, 0, -2.28]]}, {"site": "O2", "mean": -2.2, "tensor": [[-2.02, 0, -0.28], [0, -2.41, 0], [-0.26, 0, -2.15]]}, {"site": "O3", "mean": -2.39, "tensor": [[-2.13, -0.02, -0.04], [-0.04, -2.74, 0.19], [-0.05, 0.26, -2.31]]}, {"site": "O4", "mean": -2.5, "tensor": [[-2.06, 0.04, -0.02], [0.03, -2.61, 0.19], [-0.02, 0.2, -2.84]]}], "infrared_active_frequencies_cm-1": [60, 64, 89, 90, 101, 104, 115, 116, 119, 126, 146, 148, 157, 168, 170, 173, 202, 206, 215, 230, 232, 243, 259, 260, 309, 314, 385, 393, 420, 437, 466, 493, 585], "permittivity_that_each_adds": [0.03, 0.02, 0.53, 0.06, 0.01, 0.18, 1.23, 0.04, 0.03, 2.22, 2.03, 1.83, 0.14, 0.59, 0.45, 0.1, 0.04, 0.62, 0.65, 0.41, 1.25, 0.0, 0.04, 0.07, 0.27, 0.01, 0.34, 0.54, 0.12, 0.1, 0.09, 0.0, 0.08], "other_optical_frequencies_cm-1": [56, 69, 80, 85, 87, 91, 101, 105, 109, 120, 121, 129, 131, 143, 156, 159, 167, 175, 183, 194, 206, 228, 233, 241, 243, 268, 285, 306, 325, 385, 399, 408, 446, 461, 464, 591], "highest_polar_longitudinal_frequency_cm-1": 612}, "ground_state": {"method": "r²SCAN+U", "program": "dft", "energy_above_hull_meV_per_atom": 0, "magnetic_order": "antiferromagnetic"}, "notes_on_the_results": {"notes": ["Perturbation theory here doesn't take r²SCAN with spin, so the electronic permittivity is HSE06's, on the same structure. The field's k-mesh was a little too coarse. So HSE06's response is corrected by half of the change that PBEsol+U shows from that mesh to a converged one, since HSE06's electronic permittivity changed by about that share in our tests. Uncorrected, the mean electronic permittivity is 3.98.", "Of the 14.1 that the ions add to the mean permittivity, 2.22 comes from the vibration at 126 cm⁻¹ (kinetic energy 52% Ba, 26% O and 22% Mn), 2.03 from that at 146 cm⁻¹ (49% O, 27% Mn and 24% Ba) and 1.83 from that at 148 cm⁻¹ (56% O, 24% Ba and 20% Mn). The lowest vibration that adds 0.1 or more is at 89 cm⁻¹ (88% Ba), and adds 0.53. The polar vibrations' mean frequency, weighted by what each adds and taken over inverse squares, is 150 cm⁻¹.", "The lowest optical vibration's kinetic energy is 77% Ba and 15% Mn, and the highest one's 93% O.", "The structure's symmetry forbids piezoelectricity.", "For comparison, the crystal was relaxed again and calculated wholly in PBEsol, with a U of 3.9 eV on Mn. Its volume there is 2.1% smaller. That gives a mean electronic permittivity of 4.61 and a static one of 19.5, with the lowest vibration at 54 cm⁻¹. That relaxation, and any run in PBEsol with phonons or Berry phases, count in this record's times, but not in its values.", "The remaining notes are on the crystal's structure and ground state.", "The crystal's relaxation began in space group Cc with 24 atoms in the primitive cell, and ended within 0.03 Å of the higher symmetry of space group C2/c."]}, "run_times": {"this_property": ["r²SCAN+U finite-difference Γ-point phonons with their ground state (24 atoms, 40 k-points, spin-polarised): 58 min on 16 vCPUs (AMD EPYC).", "r²SCAN+U single point with Berry-phase polarisation, 73 runs (24 atoms, 75 k-points, spin-polarised): 2.9 to 6.7 min each on 16 vCPUs (AMD EPYC), summing to 5.0 h.", "HSE06 single point (24 atoms, 12 k-points, spin-polarised): 57 s on 16 vCPUs (AMD EPYC).", "HSE06 DFPT permittivity and Born charges with their ground state (24 atoms, 12 k-points, spin-polarised): 34 min on 32 vCPUs (AMD EPYC).", "PBEsol+U single point (24 atoms, 24 k-points, spin-polarised): 28 s on 4 vCPUs (AMD EPYC).", "PBEsol+U single point, 2 runs (24 atoms, 120 k-points, spin-polarised): 36 to 40 s each on 16 vCPUs (AMD EPYC).", "PBEsol+U single point with band energies, 5 runs (24 atoms, 120 k-points, spin-polarised): from 39 s (bands at 22 k-points) to 96 s (bands at 80 k-points) on 16 vCPUs (AMD EPYC), summing to 5.3 min.", "PBEsol+U DFPT permittivity and Born charges with their ground state, 2 runs (24 atoms, spin-polarised): 2.3 min (12 k-points) and 8.0 min (40 k-points, 160-point k-mesh for the field's response in a reduced basis) on 16 vCPUs (AMD EPYC).", "PBEsol+U relaxation (24 atoms, 24 k-points, spin-polarised, 6 steps): 28 s on 16 vCPUs (AMD EPYC).", "PBEsol+U DFPT Γ-point phonons, permittivity and Born charges with their ground state (24 atoms, 40 k-points, 160-point k-mesh for the field's response in a reduced basis, spin-polarised): 61 min on 16 vCPUs (AMD EPYC).", "Together these used 134 vCPU-hours."]}}